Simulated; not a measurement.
{"formula": "Ni3P", "space_group": "Pnma", "property": "vacancy", "of": {"defect": "P vacancy", "charge": 0}, "method": {"name": "r²SCAN supercell, relaxed in a fixed cell", "program": "dft", "known_error": "In 25 pure metals the vacancy's energy was 0.3 eV from the measured one on average and up to 1.1 eV off; no alloy or metallic compound was checked, and of magnetic compounds only two oxides, whose O vacancies were 0.3 and 0.9 eV too high."}, "notes": ["It is in a supercell of 96 atoms that repeats every 10.0 Å.", "In the compound the chemical potential of P is at most its element's, and wherever it is lower, the vacancy costs less by as much."], "caution": "The crystal's structure or ground state is in some doubt; see the notes after the results.", "structure": {"cell": {"a": 6.137, "b": 6.606, "c": 4.28}, "sites": [["Ni", "4c", 0.0284, 0.25, 0.0947], ["Ni", "8d", 0.1737, 0.0598, 0.6172], ["P", "4c", 0.3789, 0.25, 0.9282]], "relaxed_in": "r²SCAN", "starting_structure": "a calculated one from the Alexandria database"}, "values": {"formation_energy_with_its_atom_put_in_its_element_eV": 3.17, "the_same_with_no_atom_moved_eV": 3.57, "element_as": "black P (space group Cmce; measured enthalpies usually start from red P or else from white P, which lies higher)", "change_of_net_moment_muB": 0.0}, "ground_state": {"method": "r²SCAN", "program": "dft", "energy_above_hull_meV_per_atom": 20, "magnetic_order": "none"}, "notes_on_the_results": {"notes": ["Relaxing moves the nearest atoms: 9 Ni by between 0.17 Å inwards and 0.05 Å outwards.", "A learned potential (PET-OMat) gave DFT its first guess, and found no other low minimum by pushing the atoms around this vacancy.", "The remaining notes are on the crystal's structure and ground state.", "The crystal lies 20 meV per atom above another structure of this formula, a measured one (COD 9011823) in space group I-4."]}, "run_times": {"this_property": ["The learned potential PET-OMat, relaxations of a supercell with a vacancy (95 atoms, 1 defect position): 41 s on 16 vCPUs (AMD EPYC).", "r²SCAN relaxation in a fixed cell, 2 runs (16 k-points): 97 s (95 atoms, 4 steps) and 1.8 min (96 atoms, 5 steps) on 16 vCPUs (AMD EPYC).", "r²SCAN single point, 5 runs: from 32 s (16 atoms, 864 k-points) to 6.5 min (95 atoms, 144 k-points) on 16 vCPUs (AMD EPYC), summing to 14 min.", "r²SCAN single point (16 atoms, 96 k-points): 19 s on 4 vCPUs (AMD EPYC).", "Together these used 4.8 vCPU-hours.", "Its runs, timed or not, include those on the perfect crystal, but not any shared ones behind its element's energy."]}}